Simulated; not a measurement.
{"formula": "Ba6Sr3Ir", "space_group": "Cmcm", "property": "Bader charges", "method": {"name": "r²SCAN, with Bader's analysis of the density", "program": "our DFT code", "known_error": "In our tests on over 100 crystals, our DFT code's and VASP's mean charges of an element differed by 0.01 e in the median, and by about 0.3 e at most, in perchlorates, where our DFT code's match a calculation with all the electrons."}, "notes": ["Sites are numbered by element in the order of the structure's list, and are given only where an element's atoms differ by 0.05 e or more.", "A range is over the atoms of one site, which the magnetic order or its distortion makes unlike.", "A Bader charge is not an oxidation state: in a salt it's usually smaller, and in an alloy it also counts how the atoms share the space.", "Our own script averages the atoms' charges, and gives any maximum of the density on a bond between two like atoms of a non-metal or metalloid to those atoms.", "Electrons between the atoms, as in an electride, count as an atom's unless the density has a maximum there.", "The values leave out spin–orbit coupling.", "The remaining notes are on the crystal's structure and ground state.", "r²SCAN can give a metal moments that are too large, or that the real one lacks, and can choose the wrong order."], "caution": "The crystal's structure or ground state is in some doubt; see the notes after the results.", "structure": {"cell": {"a": 19.242, "b": 18.789, "c": 6.341}, "sites": [["Ba", "4c", 0, 0.0912, 0.25], ["Ba", "4c", 0, 0.7499, 0.25], ["Ba", "8g", 0.156, 0.2513, 0.25], ["Ba", "8g", 0.1695, 0.5788, 0.25], ["Sr", "4c", 0, 0.4091, 0.25], ["Sr", "8g", 0.1692, 0.9205, 0.25], ["Ir", "4c", 0, 0.2497, 0.25]], "relaxed_in": "r²SCAN", "starting_structure": "a calculated one from the Alexandria database"}, "values": {"mean_charges_e": {"Ba": 0.51, "Sr": -0.24, "Ir": -2.31}, "charges_of_unlike_sites_e": {"Ba1": 0.71, "Ba2": 0.77, "Ba3": 0.65, "Ba4": 0.14, "Sr1": 0.25, "Sr2": {"from": -0.52, "to": -0.46}}, "mean_basin_volumes_Å3": {"Ba": 52.9, "Sr": 68.7, "Ir": 49.8}}, "ground_state": {"method": "r²SCAN", "program": "our DFT code", "energy_above_hull_meV_per_atom": 26, "magnetic_order": "ferromagnetic", "kind_of_order_is_decided_in_this_method": false}, "notes_on_the_results": {"notes": ["The remaining notes are on the crystal's structure and ground state.", "The magnetic order is undecided, since no other order was obtained on this structure.", "A distortion to a lower symmetry shifts atoms by up to 0.05 Å, which is averaged out in the structure that is given."]}, "run_times": {"this_property": ["Our DFT code, r²SCAN single point with Bader charges, with its SCF unconverged (40 atoms, 48 k-points, spin-polarised): 40 min on 16 vCPUs (Intel Xeon).", "Our DFT code, r²SCAN single point with Bader charges (40 atoms, 48 k-points, spin-polarised): 96 min on 32 vCPUs (Intel Xeon).", "Together these used 62 vCPU-hours."]}}